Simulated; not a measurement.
{"formula": "Sr2Pt3Zn5", "space_group": "Ibam", "property": "relaxed structure and formation energy", "method": {"name": "r²SCAN", "program": "our DFT code", "known_error": "On alloys and other crystals with few anions or none in our tests, it missed measured formation enthalpies by 0.05 eV per atom and volumes by 1.5% on average. Its competing phases and elements may have used any of our builds. Put on one zero, their energies agreed within 0.13 meV per atom in nine of ten, but about one magnetic run in fifty ended in another state."}, "notes": ["A learned potential took the relaxation's first steps, and DFT finished it. No distortion of lower symmetry was looked for, except any that an order of spins or orbitals brings, so the crystal may be unstable against one.", "The values with spin–orbit coupling rest on a further run, with no atom moved. All the others leave it out. In our tests on six compounds, our DFT code and VASP differed by 0.01 eV per atom on average in the coupling's effect on the formation energy.", "The hull is built from a list of measured and predicted phases of these elements, in the same method. Most of those were relaxed by a learned potential and then loosely by DFT, which in a few left the potential's cell as it was.", "In our tests the cohesive energies of 22 transition metals missed by 0.4 eV per atom on average, and a compound carries its elements' errors in proportion.", "The states at the Fermi level are averaged over about 0.1 eV.", "A label such as Pt1 counts that element's sites, in the structure's order.", "The formation energy is relative to fcc Sr (ferromagnetic in r²SCAN, unlike the real metal; the moments lower that metal by about 8 meV per Sr atom), fcc Pt and hcp Zn.", "Our list of phases has no other structure of this formula, so none was compared."], "values": {"formation_energy_eV_per_atom": -0.64, "energy_above_hull_meV_per_atom": 37, "cohesive_energy_eV_per_atom": 3.44, "band_gap_eV": 0.0, "states_at_fermi_level_per_eV_per_atom": 0.43, "unenhanced_sommerfeld_coefficient_mJ_per_K2_per_mol_of_atoms": 1.0, "density_g_per_cm3": 9.25, "volume_Å3_per_atom": 19.53, "magnetic_order": "none", "formation_energy_with_spin_orbit_eV_per_atom": -0.617, "band_gap_with_spin_orbit_eV": 0.0, "states_at_fermi_level_with_spin_orbit_per_eV_per_atom": 0.44, "dimensions_of_bonding": 3, "is_polar": false, "nearest_neighbours_Å": {"Pt–Zn": 2.51, "Sr–Zn": 3.18}, "neighbours": {"Sr": "10 Zn at 3.18 to 3.41 Å and 6 Pt at 3.26 to 3.55 Å", "Pt1": "6 Zn (4 at 2.55 and 2 at 2.77 Å), 2 Pt at 3.01 Å and 4 Sr at 3.55 Å [distorted cuboctahedron]", "Pt2": "5 Zn (1 at 2.51, 2 at 2.57 and 2 at 2.58 Å) and 4 Sr (2 at 3.26, 1 at 3.28 and 1 at 3.51 Å)", "Zn1": "4 Pt at 2.57 Å, 2 Zn at 3.01 Å and 4 Sr at 3.31 Å", "Zn2": "3 Pt (2 at 2.58 and 1 at 2.77 Å), 4 Zn (2 at 2.60 and 2 at 3.01 Å) and 4 Sr (2 at 3.38 and 2 at 3.41 Å) [1 more Zn at 3.38 Å]", "Zn3": "3 Pt (1 at 2.51 and 2 at 2.55 Å), 2 Zn at 2.60 Å and 4 Sr (1 at 3.18, 2 at 3.26 and 1 at 3.35 Å)"}, "lowest_mixture_of_other_formulas": [{"formula": "SrPt2Zn4", "space_group": "P4_2/mnm", "share_of_atoms": 0.7, "formation_energy_eV_per_atom": -0.633, "structure_is_by_analogy": true}, {"formula": "SrPtZn", "space_group": "P6_3/mmc", "share_of_atoms": 0.3, "formation_energy_eV_per_atom": -0.778, "structure_is_from": "Alexandria"}], "energy_above_that_mixture_meV_per_atom": 37}, "structure": {"cell": {"a": 10.549, "b": 12.306, "c": 6.017}, "sites": [["Sr", "8j", 0.2353, 0.3704, 0], ["Pt", "4a", 0, 0, 0.25], ["Pt", "8j", 0.1163, 0.6364, 0], ["Zn", "4b", 0.5, 0, 0.25], ["Zn", "8g", 0, 0.2254, 0.25], ["Zn", "8j", 0.1483, 0.1088, 0]], "relaxed_in": "r²SCAN", "before_relaxation": {"source": "a calculated one from the Alexandria database", "space_group": "Ibam", "cell": {"a": 10.673, "b": 12.558, "c": 6.008}, "sites": [["Sr", "8j", 0.2289, 0.3658, 0], ["Pt", "4a", 0, 0, 0.25], ["Pt", "8j", 0.1104, 0.6411, 0], ["Zn", "4b", 0.5, 0, 0.25], ["Zn", "8g", 0, 0.2167, 0.25], ["Zn", "8j", 0.1572, 0.101, 0]]}}, "notes_on_the_results": {"notes": ["No lower state came from starting with parallel or opposed spins."]}, "run_times": {"relaxation_and_ground_state": ["The learned potential PET-MAD, first guess at the structure, which DFT may not use (20 atoms): 23 s on 4 vCPUs (AMD EPYC).", "Our DFT code, r²SCAN single point, 2 runs (20 atoms): 40 s (96 k-points, light settings) and 57 s (32 k-points, spin-polarised) on 4 vCPUs (Intel Xeon).", "Our DFT code, r²SCAN single point, 10 runs: from 18 s (20 atoms, 96 k-points, spin-polarised, light settings) to 2.4 min (40 atoms, 64 k-points, spin-polarised, light settings) on 16 vCPUs (Intel Xeon), summing to 8.2 min.", "Our DFT code, r²SCAN relaxation (20 atoms, 96 k-points, 6 steps): 42 s on 16 vCPUs (Intel Xeon).", "Our DFT code, r²SCAN single point with band energies (20 atoms, 144 k-points, bands at 117 k-points): 24 s on 16 vCPUs (AMD EPYC).", "Our DFT code, r²SCAN single point with density of states (20 atoms, 45 k-points, 360-point k-mesh for the density of states): 21 s on 16 vCPUs (Intel Xeon).", "Our DFT code, r²SCAN+SOC single point with density of states (20 atoms, 45 k-points, 360-point k-mesh for the density of states): 60 s on 16 vCPUs (Intel Xeon).", "Together these used 3.0 vCPU-hours."]}}